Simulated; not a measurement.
{"formula": "RbVP2S7", "space_group": "C2", "property": "relaxed structure and formation energy", "method": {"name": "r²SCAN+rVV10", "program": "dft", "known_error": "On compounds with a large volume per atom in our tests, it missed measured formation enthalpies by 0.06 eV per atom and volumes by 1.7% on average. Its competing phases and elements may have used any of our builds. Put on one zero, their energies agreed within 0.13 meV per atom in nine of ten, but about one magnetic run in fifty ended in another state."}, "notes": ["A learned potential took the relaxation's first steps, and DFT finished it. No distortion of lower symmetry was looked for, except any that an order of spins or orbitals brings, so the crystal may be unstable against one.", "The hull is built from a list of measured and predicted phases of these elements, in the same method. Most of those were relaxed by a learned potential and then loosely by DFT, which in a few left the potential's cell as it was.", "In our tests the cohesive energies of 22 transition metals missed by 0.4 eV per atom on average, and a compound carries its elements' errors in proportion.", "A label such as S1 counts that element's sites, in the structure's order.", "The formation energy is relative to bcc Rb, bcc V, black P (measured enthalpies usually start from red P or else from white P, which lies higher) and orthorhombic S₈.", "Our list of phases has no other structure of this formula, so none was compared.", "Its gap is called direct or indirect in the zone of the magnetic cell, which is twice as large as the crystal's primitive cell and folds its bands.", "Without a U, the gap in r²SCAN+rVV10 of a compound with moments on an open d shell can be several times too narrow.", "r²SCAN+rVV10 can choose the wrong magnetic order, or give one to a crystal that really has none."], "structure": {"cell": {"a": 8.589, "b": 9.572, "c": 6.431, "beta": 97.83}, "sites": [["Rb", "2a", 0, 0, 0], ["V", "2b", 0, 0.3837, 0.5], ["P", "4c", 0.198, 0.7398, 0.5851], ["S", "2b", 0, 0.875, 0.5], ["S", "4c", 0.1322, 0.5672, 0.7286], ["S", "4c", 0.1602, 0.3589, 0.2116], ["S", "4c", 0.1915, 0.221, 0.6732]], "relaxed_in": "r²SCAN+rVV10", "before_relaxation": {"source": "a calculated one from the Materials Project", "space_group": "C2", "cell": {"a": 8.681, "b": 9.781, "c": 6.828, "beta": 97.64}, "sites": [["Rb", "2a", 0, 0, 0], ["V", "2b", 0, 0.3893, 0.5], ["P", "4c", 0.1991, 0.7437, 0.5788], ["S", "2b", 0, 0.8743, 0.5], ["S", "4c", 0.1372, 0.5704, 0.7108], ["S", "4c", 0.161, 0.3631, 0.2301], ["S", "4c", 0.1866, 0.2307, 0.6642]]}}, "values": {"formation_energy_eV_per_atom": -0.768, "energy_above_hull_meV_per_atom": 0, "cohesive_energy_eV_per_atom": 3.89, "band_gap_eV": 0.85, "gap_is_direct": false, "least_direct_gap_eV": 0.86, "density_g_per_cm3": 2.68, "volume_Å3_per_atom": 23.81, "magnetic_order": "antiferromagnetic", "kind_of_order_is_decided_in_this_method": true, "net_moment_μB_per_formula_unit": 0.0, "dimensions_of_bonding": 3, "is_polar": true, "nearest_neighbours_Å": {"P–S": 2.01, "V–S": 2.42, "Rb–S": 3.43}, "neighbours": {"Rb": "12 S at 3.43 to 4.13 Å [2 more S at 4.69 Å]", "V": "6 S (2 at 2.42 and 4 at 2.47 Å) [VS₆ octahedron, angles 83 to 105°]", "P": "4 S (2 at 2.01, 1 at 2.03 and 1 at 2.15 Å)", "S1": "2 P at 2.15 Å (106° apart) and 2 Rb at 3.43 Å", "S2": "1 P at 2.01 Å, 1 V at 2.47 Å (P–S–V 117°) and 1 Rb at 3.45 Å", "S3": "1 P at 2.01 Å, 1 V at 2.47 Å (P–S–V 85°) and 2 Rb at 3.64 and 3.88 Å", "S4": "1 P at 2.03 Å, 1 V at 2.42 Å (P–S–V 86°) and 2 Rb at 3.54 and 4.13 Å"}, "shortest_distances_of_other_pairs_Å": {"Rb–P": 4.15}, "lowest_mixture_of_other_formulas": [{"formula": "V2P4S13", "space_group": "P-1", "share_of_atoms": 0.345, "formation_energy_eV_per_atom": -0.515, "structure_is_from": "the Materials Project"}, {"formula": "RbVPS5", "space_group": "C2/m", "share_of_atoms": 0.291, "formation_energy_eV_per_atom": -0.919, "structure_is_by_analogy": true}, {"formula": "Rb2P2S6", "space_group": "Immm", "share_of_atoms": 0.273, "formation_energy_eV_per_atom": -0.821, "structure_is_from": "the Materials Project"}, {"formula": "VPS3", "space_group": "C2/m", "share_of_atoms": 0.091, "formation_energy_eV_per_atom": -0.792, "structure_is_from": "the Materials Project"}], "energy_above_that_mixture_meV_per_atom": -27}, "notes_on_the_results": {"notes": ["Through its 6 S, V shares edges with 2 P, and corners with 2 P. Through its 4 S, P shares an edge with 1 V, and corners with 1 V and 1 P (P–S–P 106°). That count leaves out Rb."]}, "run_times": {"relaxation_and_ground_state": ["r²SCAN+rVV10 single point, 2 runs (11 atoms): 9 s (75 k-points, light settings) and 19 s (36 k-points, spin-polarised) on 4 vCPUs (AMD EPYC).", "r²SCAN+rVV10 single point, 13 runs (spin-polarised): from 7 s (11 atoms, 96 k-points, light settings) to 21 s (22 atoms, 80 k-points) on 16 vCPUs (AMD EPYC), summing to 2.7 min.", "r²SCAN+rVV10 relaxation (11 atoms, 75 k-points, spin-polarised, 9 steps): 23 s on 16 vCPUs (AMD EPYC).", "r²SCAN+rVV10 single point with band energies, 3 runs (22 atoms, 80 k-points, spin-polarised): from 24 s (bands at 8 k-points) to 1.9 min (bands at 107 k-points) on 16 vCPUs, summing to 2.9 min.", "Together these used 98 vCPU-minutes."]}}